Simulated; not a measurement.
{"formula": "In2Se3", "space_group": "P6_1", "property": "Seebeck coefficient against doping and temperature", "of": {"carriers": "holes"}, "method": {"name": "Boltzmann equation at a constant relaxation time, on r²SCAN's bands with spin–orbit coupling and without rVV10", "program": "The DFT code and BoltzTraP2 26.3.1", "known_error": "In our only tests with gaps over 1 eV in r²SCAN, on three oxides and TiCoSb, whose gaps reach 2.2 eV, it fell short of all 14 measured coefficients, typically by a third. Our checks add no k-points between the lines that a note describes, so a value can occasionally be off by several times what they show, above all where many bands cross near an edge, as in a supercell."}, "notes": ["Each mass is that of one parabolic band with as many holes and the same conductivity or Seebeck coefficient.", "The values without an axis are for grains of all orientations side by side.", "While one sign of carrier conducts, the coefficient depends on how the relaxation time changes with energy, and not on its length. The second set of values has scattering in proportion to the density of states, which in doped crystals missed measurements by more, nearly always falling short, and sometimes had the wrong sign.", "Doping only moves the Fermi level in the static crystal's bands, which is crude at 10²¹ per cm³. Phonon drag and polarons are left out, and whether the crystal can be so doped or so heated isn't calculated.", "The remaining notes are on the crystal's structure and ground state.", "The gap in r²SCAN+rVV10 is typically 20 to 30% too narrow, by our tests."], "values": {"net_doping_per_cm3": [1e+18, 1e+19, 1e+20, 1e+21], "seebeck_coefficient_microvolt_per_K": {"300 K": [541, 346, 176, 64], "600 K": [662, 465, 273, 105], "900 K": [718, 520, 324, 139]}, "seebeck_coefficient_with_scattering_by_density_of_states_microvolt_per_K": {"300 K": [448, 255, 96, 20], "600 K": [572, 375, 188, 42], "900 K": [608, 442, 248, 74]}, "seebeck_coefficient_by_axis_microvolt_per_K": {"a": {"300 K": [566, 369, 188, 62], "600 K": [666, 468, 274, 101], "900 K": [716, 518, 322, 134]}, "c": {"300 K": [null, null, null, null], "600 K": [null, null, null, null], "900 K": [null, null, null, null]}}, "conductivity_over_relaxation_time_1e18_per_ohm_m_s": {"300 K": [0.015, 0.15, 1.3, 9.4], "600 K": [0.01, 0.1, 0.98, 7.5], "900 K": [0.0075, 0.075, 0.73, 5.8]}, "conductivity_over_relaxation_time_by_axis_1e18_per_ohm_m_s": {"a": {"300 K": [0.015, 0.15, 1.4, 10], "600 K": [0.011, 0.11, 1.1, 8.2], "900 K": [0.0082, 0.082, 0.8, 6.3]}, "c": {"300 K": [null, null, null, null], "600 K": [null, null, null, null], "900 K": [null, null, null, null]}}, "undoped_seebeck_coefficient_microvolt_per_K": {"900 K": -766}, "undoped_seebeck_coefficient_with_scattering_by_density_of_states_microvolt_per_K": {"900 K": -802}, "undoped_seebeck_coefficient_by_axis_microvolt_per_K": {"a": {"900 K": -764}, "c": {"900 K": -770}}, "undoped_conductivity_over_relaxation_time_1e18_per_ohm_m_s": {"900 K": 0.00072}, "undoped_conductivity_over_relaxation_time_by_axis_1e18_per_ohm_m_s": {"a": {"900 K": 0.00077}, "c": {"900 K": 0.00063}}, "undoped_carriers_of_each_sign_per_cm3": {"900 K": 4800000000000000.0}, "fermi_level_below_the_valence_band_top_eV": {"300 K": [-0.1, -0.04, 0.04, 0.17], "600 K": [-0.27, -0.15, -0.02, 0.14], "900 K": [-0.47, -0.29, -0.11, 0.1]}, "conductivity_mass_in_electron_masses": {"300 K": [1.9, 1.9, 2.2, 3.0], "600 K": [2.7, 2.7, 2.9, 3.8], "900 K": [3.8, 3.8, 3.9, 4.9]}, "seebeck_mass_in_electron_masses": {"300 K": [1.4, 1.5, 1.7, 2.2], "600 K": [1.9, 1.9, 1.9, 1.9], "900 K": [1.9, 1.9, 1.9, 1.8]}, "highest_power_factor_over_relaxation_time_1e10_W_per_m_K2_s": {"300 K": 5.1, "600 K": 10, "900 K": 12}, "doping_at_that_power_factor_per_cm3": {"300 K": 5e+20, "600 K": 4e+20, "900 K": 6e+20}, "seebeck_coefficient_at_that_power_factor_microvolt_per_K": {"300 K": 96, "600 K": 164, "900 K": 184}, "with_a_coefficient_of_at_least_100_microvolt_per_K": {"highest_power_factor_over_relaxation_time_1e10_W_per_m_K2_s": {"300 K": 5.0}, "doping_at_that_power_factor_per_cm3": {"300 K": 5e+20}, "seebeck_coefficient_at_that_power_factor_microvolt_per_K": {"300 K": 101}}, "gap_of_these_bands_eV": 1.47}, "structure": {"cell": {"a": 7.192, "c": 19.346}, "sites": [["In", "6a", 0.0096, 0.3109, 0], ["In", "6a", 0.0167, 0.6717, 0.1389], ["Se", "6a", 0.0305, 0.6643, 0.3514], ["Se", "6a", 0.0418, 0.6946, 0.0029], ["Se", "6a", 0.0748, 0.346, 0.1462]], "relaxed_in": "r²SCAN+rVV10", "starting_structure": "a measured one from the Crystallography Open Database"}, "ground_state": {"method": "r²SCAN+rVV10", "program": "dft", "energy_above_hull_meV_per_atom": 0, "magnetic_order": "none"}, "notes_on_the_results": {"notes": ["The bands have a gap of 1.47 eV, against a gap of 1.55 eV without spin–orbit coupling.", "The sums count the calculated bands' states within 1.2 eV of the band edges, with BoltzTraP2's limit on the Fermi function's argument (fd._FD_XMAX) set to 60. For the second set, our script finds the mean squared velocity at each energy in bins of 0.005 meV, on up to eight randomly shifted k-meshes.", "BoltzTraP2 interpolated the bands from 108 k-points that symmetry leaves distinct, and misses further points near the edges by about 2 meV. The crystal's lattice planes lie up to 19.3 Å apart, so each k-point near a band edge was put on a line of 16 across the zone, at right angles to those planes. As a check, the sums were repeated with lines of half as many, and with a Fourier series that is smoother from one line to the next, each time with other random shifts. That changes the given tables of Seebeck coefficients and conductivities by 5% or less, with a coefficient's size taken as at least 86 μV/K and at most 500. Any that it changes by over 5%, or doesn't give, is null, as is an axis's coefficient wherever its conductivity is. So is any mass or power factor that rests on one, or itself changes by over 10%, or whose best doping isn't settled.", "At 900 K and light doping, the undoped crystal's own electrons and holes shrink the second set's values. Those values then hang on the gap.", "The undoped values hang on the gap, and the coefficient above all on the assumption that electrons and holes have the same relaxation time. At 900 K they hold only for a perfect crystal, since a real one's defects can outnumber so few carriers. At 300 and 600 K so few carriers cross the gap that they aren't given.", "The highest power factor is sought among the dopings of 10¹⁷ to 10²¹ per cm³ that give the coefficient the carriers' own sign, and leave the Fermi level within 0.5 eV of the gap. At 300 K its coefficient is under 100 μV/K in size, so the carriers' own conduction of heat would leave a poor thermoelectric."]}, "run_times": {"this_property": ["r²SCAN single point (30 atoms, 32 k-points): 40 s on 4 vCPUs (AMD EPYC).", "r²SCAN single point (30 atoms, 54 k-points): 18 s on 16 vCPUs (AMD EPYC).", "r²SCAN single point with band energies, 2 runs (30 atoms, 32 k-points): 18 s (bands at 3 k-points) and 28 s (bands at 30 k-points) on 16 vCPUs (AMD EPYC).", "r²SCAN+SOC single point with band energies, 3 runs (30 atoms, 32 k-points): from 54 s (bands at 7 k-points) to 3.9 min (bands at 41 k-points) on 16 vCPUs (AMD EPYC), summing to 6.7 min.", "r²SCAN+SOC single point with band energies (30 atoms, 32 k-points, bands at 82 k-points): 7.1 min on 16 vCPUs (Intel Xeon).", "BoltzTraP2, band interpolation and Boltzmann transport, 3 runs (30 atoms, 48 bands): from 13 s (60 irreducible k-points) to 47 s (108 irreducible k-points) on 4 vCPUs (AMD EPYC), summing to 88 s.", "Together these used 4.1 vCPU-hours."]}}